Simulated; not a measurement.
{"formula": "YTa7O19", "space_group": "P-6c2", "property": "band gap under pressure", "method": {"name": "r²SCAN, from cells of slightly less and more volume with the shape and atoms relaxed, at 0 K", "program": "dft", "known_error": "In our tests of r²SCAN on nine mostly stiff crystals without moments, the gap's dE/d ln V was on average 1.0 eV from the measured one and its dE/dP 7 meV per GPa, though a soft crystal's error per GPa can be many times that."}, "notes": ["The slopes leave out spin–orbit coupling, which can change them.", "The remaining notes are on the crystal's structure and ground state.", "In a wide-gap oxide of Ti, V, Nb, Ta, Mo or W, the gap in r²SCAN is typically 0 to 15% below the measured edge of absorption, by our tests.", "With spin–orbit coupling a gap in r²SCAN is usually too narrow, so it needn't be nearer the real one than the gap without."], "caution": "Some of these results are doubtful; see the notes after them.", "structure": {"cell": {"a": 6.211, "c": 19.904}, "sites": [["Y", "2a", 0, 0, 0], ["Ta", "2c", "1/3", "2/3", 0], ["Ta", "12l", 0.0268, 0.3334, 0.1557], ["O", "4g", 0, 0, 0.1312], ["O", "4h", "1/3", "2/3", 0.1663], ["O", "6k", 0.0447, 0.29, 0.25], ["O", "12l", 0.0964, 0.378, 0.0559], ["O", "12l", 0.4205, 0.087, 0.6533]], "relaxed_in": "r²SCAN", "starting_structure": "a calculated one from the Materials Project"}, "values": {"gap_slope_with_pressure_meV_per_GPa": null, "gap_slope_with_log_volume_eV": null, "least_direct_gap_slope_with_log_volume_eV": null, "hydrostatic_bulk_modulus_GPa": 201}, "ground_state": {"method": "r²SCAN", "program": "dft", "energy_above_hull_meV_per_atom": 0, "band_gap_eV": 3.8, "band_gap_with_spin_orbit_eV": 3.62, "magnetic_order": "none"}, "notes_on_the_results": {"notes": ["With 2% less and more volume (steps of 0.02 in ln V), and the shape and atoms relaxed, the pressure changes by +4.15 and −3.91 GPa, which is a bulk modulus of 201 GPa. Each 1% of volume changes a by 0.32% and c by 0.35%.", "The r²SCAN gap changes by +17 meV when squeezed and by −62 meV when stretched. Those make no single slope. The squeezed side alone gives a dE/d ln V of −0.83 eV and the stretched side −3.12, and neither counts as a result.", "The least direct gap changes by +17 meV when squeezed and by −50 meV when stretched. Those make no single slope. The squeezed side alone gives a dE/d ln V of −0.83 eV and the stretched side −2.50, and neither counts as a result.", "The remaining notes are on the crystal's structure and ground state.", "The ground state's band edges weren't searched for again with spin–orbit coupling, so its gap with that may be too wide."]}, "run_times": {"this_property": ["r²SCAN relaxation in a fixed cell, 7 runs (54 atoms, 72 k-points): from 2.1 min (2 steps) to 6.1 min (7 steps) on 16 vCPUs, summing to 24 min.", "r²SCAN single point with band energies, 3 runs (54 atoms, 32 k-points, bands at 21 k-points): 75 to 86 s each on 16 vCPUs, summing to 4.0 min.", "Together these used 7.6 vCPU-hours."]}}